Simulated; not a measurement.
{"formula": "YPtAu", "space_group": "Cmcm", "property": "electric field gradients and quadrupole couplings", "method": {"name": "r²SCAN", "program": "dft", "known_error": "These runs use's own PAW data, which differ from the ground state's."}, "notes": ["The gradients are for atoms at rest. Vzz is the tensor's principal value of largest size. A coupling is the size of eQVzz/h, for the isotope's tabulated quadrupole moment Q (Stone, IAEA, INDC(NDS)-0833, 2021).", "Spin–orbit coupling is left out, which can move the gradients at and beside Pt and Au. In our tests it moved some heavy elements' by next to nothing, and Bi's in Bi₂Se₃ by over half.", "We haven't compared a gradient at Pt with measurement, so the known error doesn't cover it."], "caution": "Some of these results are doubtful; see the notes after them.", "structure": {"cell": {"a": 3.679, "b": 17.412, "c": 3.883}, "sites": [["Y", "4c", 0, 0.1136, 0.25], ["Pt", "4c", 0, 0.4474, 0.25], ["Au", "4c", 0, 0.2881, 0.25]], "relaxed_in": "r²SCAN", "starting_structure": "a calculated one from the Alexandria database"}, "values": {"sites": {"Y": {"Vzz_1e21_V_per_m2": 3.96, "asymmetry": 0.23}, "Pt": {"Vzz_1e21_V_per_m2": 27.0, "asymmetry": 0.99}, "Au": {"Vzz_1e21_V_per_m2": -17.7, "asymmetry": 0.05, "Vzz_axis": "along b (along its bonds to Pt and Y)", "isotope": "197Au", "quadrupole_coupling_size_MHz": 234, "highest_NQR_line_MHz": 117}}}, "ground_state": {"method": "r²SCAN", "program": "dft", "energy_above_hull_meV_per_atom": 33, "magnetic_order": "none"}, "notes_on_the_results": {"notes": ["By Löwdin's projections in the DFT code, Au's d orbitals hold 9.69 electrons, and dxy + dx²−y² − (dxz + dyz)/2 − dz² is +0.03, with z along the axis of Vzz. These counts move charge from anions to cations, so they compare only between sites with like neighbours, and to about 0.03 electron. A positive imbalance makes Vzz more positive, but uneven p orbitals, which aren't counted, often outweigh it.", "The gradient at Pt is what is left of large parts that cancel.", "The gradient at Au is less sure than the known error says. Those of linear gold(I) were 11 to 38% too small, and those of square-planar gold(III) up to 1.9 mm/s off, most of all where the measured one is near zero.", "At Y and Pt, a coarser mesh of k-points may change the gradient by up to a quarter, or by 0.04 × 10²¹ V/m² where it is small.", "Where the asymmetry is near 1, Vzz's sign and axis say little."]}, "run_times": {"this_property": ["r²SCAN single point with electric field gradients (6 atoms, 3,250 k-points): 1.7 min on 4 vCPUs (Intel Xeon).", "r²SCAN single point with electric field gradients on a coarser k-mesh as a check (6 atoms, 1,600 k-points): 23 s on 4 vCPUs (Intel Xeon).", "r²SCAN single point (6 atoms, 720 k-points): 24 s on 4 vCPUs (AMD EPYC).", "Together these used 9.9 vCPU-minutes."]}}